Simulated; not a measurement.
{"material": "ZrIr₂ on AlN(000-1)", "family": "contacts to nitride semiconductors", "design": {"semiconductor": "AlN", "face": "(000-1)", "contact": "ZrIr2"}, "name": "ZrIr₂ on AlN(000-1)", "semiconductor": "AlN", "semiconductor_face": "(000-1)", "contact": "ZrIr2", "contact_structure": "relaxed from COD 1522490", "contact_space_group": "Fd-3m", "spin": "none, so any magnetic order is left out", "terminating_element": null, "segregated_element": null, "method": "Periodic cells of alternating semiconductor and contact, each with two interfaces and its own orientation of the contact, which takes the strain. The learned potential PET-MAD chose each cell's endings and arrangement. Our DFT code then relaxed all but the semiconductor's middle in r²SCAN (PAW, 480 eV). A barrier joins r²SCAN's Fermi level to the bulk's HSE06 band edges through the electrostatic potential in that middle, with spin–orbit coupling in the valence edge. It is the named face's, and the interface energy is the mean of that face's and the opposite one's. The interface energy is against the bulk semiconductor and the strained contact, whose strain energy is the learned potential's, at the chemical potentials given, which are in the middle of any range that is left free, and against the pure element for any added atoms. That with no reservoir has each cell at the potentials that favour it least, of those that the two crystals allow. A relaxation has settled once its forces are under 0.12 eV/Å and the next step promises under 0.03 eV, or once they are under 0.35 eV/Å and two steps have gained under 0.03 eV.", "check_against_measurements": {"summary": "This method failed its comparison with measurements on such contacts. Against published electron barriers of 13 contacts on GaN and AlN, it was 1.16 eV off (root mean square), though studies of n-type and p-type layers differ by more than that among themselves. Within one study, the difference between two contacts was 1.00 eV off, which is worse than the 0.42 eV of predicting none. AlGaN₂, BN, most compounds and interface energies are unchecked. That comparison came before the search was made to favour stoichiometric faces, and a rerun of most of its cases was still worse than predicting none. The calculated gaps of GaN and AlN are 3.15 and 5.61 eV, against a measured 3.43 (Liu et al., MRS Proceedings) and 6.02 (Physical Review B 82, 075208, 2010). So these values are this method's, and aren't known to be a real contact's.", "properties": {}}, "notes": ["with one cell, the barrier is that of the arrangement found, and another search could give a different one", "on this polar face the barrier is rough, as the potential's slope in the semiconductor's middle is followed in a straight line to the face", "every interface is clean and at 0 K; the search lets the outer 3 to 4 Å of each crystal mix, which for a reactive metal can take up most or all of the contact, as that may be only 11 Å thick", "the search is short and can miss the lowest arrangement, and the barriers have no image lowering or band bending", "the k-mesh is shifted to leave out the zone's centre, so states at a band's very edge aren't sampled; a negative barrier means that the Fermi level lies in the band, and its size is rough", "VASP supplied the band edges' small steps from the k-mesh to the true extrema, and the spin–orbit shift", "in choosing the cells, any more or less N than a stoichiometric face has was priced at whichever end of the semiconductor's range of chemical potentials favours it least", "the search could add or remove outer atoms, so the element that meets the contact needn't be the one that usually ends this face"], "electron_barrier_eV": 1.55, "hole_barrier_eV": 4.05, "hse06_band_gap_eV": 5.61, "interface_energy_J_per_m2": 1.96, "interface_energy_with_no_reservoir_J_per_m2": 2.86, "values_are": "means over the cells", "cells_without_a_result": 0, "barrier_standard_error_eV": 0.27, "barrier_standard_error_is": "from the 0.27 eV by which such a contact's cells usually scatter", "chemical_potentials_against_the_elements_eV": {"Al": -1.63, "N": -1.63, "Zr": -1.12, "Ir": -0.56}, "cells": [{"contact_face": "(111)", "contact_strains_percent": [3.0, 3.0], "area_angstrom2": 25.1, "formula": "Al26Ir11N26Zr8", "electron_barrier_eV": 1.55, "hole_barrier_eV": 4.05, "interface_energy_J_per_m2": 1.96, "rough_electron_barrier_at_the_opposite_face_eV": 2.65, "k_mesh": [6, 6, 1], "largest_force_eV_per_angstrom": 0.129, "relaxation_settled": true, "thickest_mixed_layer_angstrom": 0.0, "contact_atoms": 19, "contact_atoms_over_3.6_angstrom_from_the_semiconductors": 12, "structure_from_the_learned_potential": {"lattice_angstrom": [[4.659, 2.69, 0.0], [-4.659, 2.69, 0.0], [-1.845, -1.038, 35.375]], "species": ["Zr", "Ir", "Ir", "Ir", "Zr", "Al", "Al", "N", "N", "Al", "Al", "Al", "N", "N", "N", "Al", "Al", "Al", "N", "N", "N", "Al", "Al", "Al", "N", "N", "N", "Al", "Al", "Al", "N", "N", "N", "Al", "Al", "Al", "N", "N", "N", "Al", "Al", "Al", "N", "N", "N", "Al", "Al", "Al", "N", "N", "N", "Al", "Al", "Al", "N", "N", "N", "Zr", "Zr", "Zr", "Ir", "Ir", "Ir", "Zr", "Ir", "Zr", "Ir", "Ir", "Ir", "Zr", "Ir"], "cartesian_positions_angstrom": [[-4.36, 2.594, -14.29], [-1.966, 3.934, -12.893], [0.163, 2.3, -12.748], [2.426, 3.899, -12.324], [0.3, 5.218, -11.159], [1.381, 2.543, -10.57], [-1.496, 2.892, -10.61], [-3.05, 3.595, -9.704], [0.003, 3.548, -9.69], [-1.55, 0.896, -7.252], [-3.105, 3.583, -7.856], [-0.003, 3.591, -7.85], [1.525, 2.673, -7.183], [-1.553, 2.722, -7.176], [0.034, -0.016, -7.18], [-1.551, 2.747, -5.253], [0.053, -0.029, -5.254], [1.505, 2.66, -5.256], [1.555, 0.897, -4.674], [-1.552, 0.895, -4.808], [0.002, 3.586, -4.676], [1.553, 0.897, -2.781], [-1.553, 0.897, -2.781], [0.0, 3.586, -2.781], [-1.553, 2.69, -2.193], [0.0, 0.0, -2.193], [1.553, 2.69, -2.193], [-1.553, 2.69, -0.294], [0.0, 0.0, -0.294], [1.553, 2.69, -0.294], [1.553, 0.897, 0.294], [-1.553, 0.897, 0.294], [0.0, 3.586, 0.294], [1.553, 0.897, 2.193], [-1.553, 0.897, 2.193], [0.0, 3.586, 2.193], [-1.553, 2.69, 2.781], [0.0, 0.0, 2.781], [1.553, 2.69, 2.781], [-1.552, 2.69, 4.666], [0.001, 0.001, 4.666], [1.553, 2.69, 4.666], [1.554, 0.896, 5.29], [-1.554, 0.896, 5.29], [-0.0, 3.588, 5.29], [-3.104, 3.585, 7.161], [-0.001, 3.59, 7.161], [3.103, 3.586, 7.16], [1.546, 2.686, 7.798], [-1.546, 2.686, 7.8], [-0.001, 0.008, 7.799], [1.512, 2.662, 9.658], [-1.506, 2.668, 9.66], [-0.004, 0.054, 9.66], [0.002, 3.633, 10.346], [3.064, 3.564, 10.351], [-3.069, 3.565, 10.349], [1.551, 4.476, 12.008], [-1.542, 4.471, 12.059], [0.024, 1.768, 12.994], [2.579, 3.27, 14.28], [-2.56, 3.238, 14.356], [0.02, 4.156, 14.347], [0.036, 1.637, 16.076], [3.06, 1.909, 16.447], [1.591, 4.317, 17.006], [-0.896, 2.845, 18.35], [4.172, 2.835, 18.667], [1.636, 1.804, 18.662], [1.546, 4.259, 20.121], [-0.086, 1.911, 20.667]]}, "structure_relaxed_in_r2scan": {"lattice_angstrom": [[4.659, 2.69, 0.0], [-4.659, 2.69, 0.0], [-1.821, -1.024, 35.225]], "species": ["Zr", "Ir", "Ir", "Ir", "Zr", "Al", "Al", "N", "N", "Al", "Al", "Al", "N", "N", "N", "Al", "Al", "Al", "N", "N", "N", "Al", "Al", "Al", "N", "N", "N", "Al", "Al", "Al", "N", "N", "N", "Al", "Al", "Al", "N", "N", "N", "Al", "Al", "Al", "N", "N", "N", "Al", "Al", "Al", "N", "N", "N", "Al", "Al", "Al", "N", "N", "N", "Zr", "Zr", "Zr", "Ir", "Ir", "Ir", "Zr", "Ir", "Zr", "Ir", "Ir", "Ir", "Zr", "Ir"], "cartesian_positions_angstrom": [[-4.383, 2.564, -14.13], [-1.961, 3.912, -12.756], [0.14, 2.262, -12.601], [2.38, 3.898, -12.312], [0.224, 5.267, -10.976], [1.501, 2.617, -10.396], [-1.499, 2.727, -10.412], [-3.046, 3.584, -9.659], [0.006, 3.549, -9.644], [-1.547, 0.895, -7.75], [-3.106, 3.579, -7.795], [-0.001, 3.593, -7.789], [1.557, 2.689, -7.177], [-1.552, 2.686, -7.169], [0.0, 0.004, -7.17], [-1.553, 2.69, -5.273], [0.002, 0.0, -5.274], [1.553, 2.689, -5.277], [1.554, 0.897, -4.676], [-1.553, 0.896, -4.682], [0.001, 3.586, -4.678], [1.553, 0.897, -2.781], [-1.553, 0.897, -2.781], [0.0, 3.586, -2.781], [-1.553, 2.69, -2.193], [0.0, 0.0, -2.193], [1.553, 2.69, -2.193], [-1.553, 2.69, -0.294], [0.0, 0.0, -0.294], [1.553, 2.69, -0.294], [1.553, 0.897, 0.294], [-1.553, 0.897, 0.294], [0.0, 3.586, 0.294], [1.553, 0.897, 2.193], [-1.553, 0.897, 2.193], [0.0, 3.586, 2.193], [-1.553, 2.69, 2.781], [0.0, 0.0, 2.781], [1.553, 2.69, 2.781], [-1.553, 2.69, 4.677], [0.0, 0.001, 4.677], [1.552, 2.69, 4.677], [1.555, 0.896, 5.272], [-1.554, 0.896, 5.271], [-0.0, 3.589, 5.271], [-3.103, 3.585, 7.17], [-0.0, 3.591, 7.168], [3.102, 3.585, 7.167], [1.545, 2.687, 7.759], [-1.544, 2.685, 7.758], [-0.001, 0.009, 7.76], [1.51, 2.667, 9.652], [-1.514, 2.666, 9.652], [-0.0, 0.05, 9.653], [-0.002, 3.638, 10.28], [3.059, 3.561, 10.281], [-3.06, 3.563, 10.269], [1.538, 4.487, 12.05], [-1.547, 4.491, 12.04], [0.024, 1.796, 13.067], [2.56, 3.243, 14.249], [-2.507, 3.223, 14.334], [0.02, 4.202, 14.358], [0.028, 1.611, 16.077], [2.984, 1.928, 16.473], [1.593, 4.262, 16.953], [-0.881, 2.826, 18.329], [4.157, 2.798, 18.663], [1.621, 1.71, 18.668], [1.538, 4.236, 20.089], [-0.129, 1.883, 20.642]]}}], "notes_on_the_results": {"notes": ["the search could add or remove atoms at the chemical potentials given, as if from a reservoir, and the interface energy includes what that gained; had the two crystals been their only source, with pure elements left over, the same cells would give 2.86 J/m², or less if those elements reacted in turn"]}, "run_times": ["structure search with the learned potential PET-MAD (71 atoms): 507 s on 16 vCPUs (AMD EPYC).", "r²SCAN relaxation in our DFT code (71 atoms): 330 s on 16 vCPUs (Intel Xeon).", "r²SCAN single point in our DFT code (71 atoms): 237 s on 16 vCPUs (Intel Xeon)."]}